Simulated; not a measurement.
{"formula": "MnSn2Se3", "space_group": "Pnma", "property": "refractive index and optical absorption", "method": {"name": "r²SCAN+rVV10 by independent particles, moved to HSE06's gap, without excitons, local fields, phonons or spin–orbit coupling", "program": "dft", "known_error": "We have no test on magnets, and in our tests on 54 other crystals with direct gaps over 1.2 eV, it missed the refractive index measured below the gap by 3% on average."}, "notes": ["In a magnet one shift for all transitions is crude, and those within an ion's own shell, which colour many such crystals, are missing. Its magnetic order, with its orbitals, has less symmetry than the given structure, and so adds to any difference between polarisations. Domains, or warmth, would average that part out. Local fields would lower the index and the absorption most for light polarised perpendicular to its chains.", "HSE06 can hold up moments and open a false gap in a compound that is really a metal, as many with one d electron or a mixed valence are.", "The onsets share the error of HSE06's gap. In our tests on eight chalcogenides of divalent manganese, HSE06 missed the measured gap by 0.3 eV on average, and was about 1 eV too narrow in the one oxide.", "The remaining notes are on the crystal's structure and ground state.", "Without a U, the gap in r²SCAN+rVV10 of a compound with moments on an open d shell can be several times too narrow.", "r²SCAN+rVV10 can choose the wrong magnetic order, or give one to a crystal that really has none."], "caution": "Some of these results are doubtful; see the notes after them.", "structure": {"cell": {"a": 8.817, "b": 4.155, "c": 17.6}, "sites": [["Mn", "4c", 0.1247, 0.25, 0.1307], ["Sn", "4c", 0.0688, 0.25, 0.7378], ["Sn", "4c", 0.1973, 0.25, 0.4584], ["Se", "4c", 0.0268, 0.25, 0.8952], ["Se", "4c", 0.1498, 0.25, 0.2735], ["Se", "4c", 0.3724, 0.25, 0.0614]], "relaxed_in": "r²SCAN+rVV10", "starting_structure": "a calculated one from the Alexandria database"}, "values": {"refractive_index_at_long_wavelengths": 3.46, "electronic_permittivity": 12.0, "refractive_index_at_589_nm": 4.31, "refractive_index_at_589_nm_by_polarisation": {"along a": 4.68, "along b": 4.38, "along c": 3.82}, "birefringence_at_long_wavelengths": 0.243, "birefringence_at_589_nm": 0.865, "abbe_number": null, "onset_of_direct_absorption_at_1_per_μm_eV": 1.18, "onset_above_band_gap_eV": 0.36, "onset_of_direct_absorption_at_10_per_μm_eV": 1.88, "direct_absorption_at_589_nm_per_μm": 18, "efficiency_of_an_ideal_solar_cell_0.5_μm_thick_by_direct_absorption_percent": 21.5}, "ground_state": {"method": "r²SCAN+rVV10", "program": "dft", "energy_above_hull_meV_per_atom": 96, "magnetic_order": "antiferromagnetic"}, "notes_on_the_results": {"notes": ["Every transition is moved up by 0.24 eV, which makes the least direct gap 0.82 eV, as in HSE06. That is also its band gap.", "The transition across r²SCAN+rVV10's least direct gap is forbidden or nearly so: its Kane energy 2|p|²/m is under 0.01 eV. The first transition at that point whose mean Kane energy is 1 eV or more lies 0.45 eV higher.", "Direct absorption that is under 1 per μm, but can still matter in a thick piece, begins at the least direct gap of 0.82 eV.", "Some polarisation reaches 1 per μm at 0.92 eV, and at 1.46 eV all of them do, a spread of 0.55 eV. By axis, it is first reached at 0.92 eV along a, 1.32 eV along b and 1.46 eV along c. In between, the strongest absorption falls back to 1.9 per μm, at 1.10 eV.", "Up to 8 eV, the mean ε₂, smoothed by 0.1 eV, has a peak of 15 at 2.8 eV.", "Light of 589 nm lies above the direct gap, so the index there is the real part of a complex one, which we haven't tested and which can change fast with the wavelength. The mean index rises by 0.0480 from 656 to 486 nm, for an Abbe number of 69.0, which doesn't count, since the crystal absorbs at or near those wavelengths.", "Sunlight (AM1.5G) offers 53.3 mA/cm² above the band gap of 0.82 eV, of which a film 500 nm thick on a mirror, with no reflection at its front, absorbs 44.0. With only the radiative loss of a perfect absorber with that gap, a film's efficiency would be 21.5%."]}, "run_times": {"this_property": ["HSE06 single point with band energies, 2 runs (48 atoms, 4 k-points, bands at 2 k-points, spin-polarised): 99 s to 2.2 min each on 32 vCPUs (Intel Xeon).", "PBEsol+U single point, 2 runs (48 atoms, 4 k-points, spin-polarised): 27 to 31 s each on 4 vCPUs (Intel Xeon).", "PBEsol+U search for the lowest filling of the orbitals (48 atoms, 4 k-points, spin-polarised, light settings): 90 s on 4 vCPUs (Intel Xeon).", "r²SCAN+rVV10 single point with independent-particle optics (48 atoms, 36 k-points, 18-point k-mesh for the optics, 634 bands, k·p interpolation between the k-points, spin-polarised): 13 min on 16 vCPUs (Intel Xeon).", "r²SCAN+rVV10 single point with independent-particle optics (48 atoms, 36 k-points, 1 k-point for the optics, 112 empty bands, spin-polarised): 8.2 min on 16 vCPUs (Intel Xeon).", "Together these used 7.9 vCPU-hours."]}}